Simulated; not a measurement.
{"material": "amorphous Zr₀.₇Ti₀.₃O₂ on Si", "family": "amorphous insulators on silicon, germanium and other cubic channels", "design": {"channel": "Si", "host": "Zr", "guest": "Ti", "share": 0.3, "nitrogen": 0}, "what": "one cell of amorphous Zr₀.₇Ti₀.₃O₂", "formula": "Ti10Zr23O66", "method": "Quenched from the melt with the learned potential PET-MAD, which also gave the vibrations, and relaxed with its cell in r²SCAN (our DFT code). The gap with vibrations is from one snapshot, so its difference from the gap at rest is noisy. A gap is at Γ. It passes over one filled level for every 20 anions, and up to as many empty ones that are spread over fewer than ten atoms. The optical permittivity is from r²SCAN in VASP.", "check_against_measurements": {"summary": "This method failed its check, against internal photoemission from one group on 12 channels and photoemission from seven groups on silicon. Between channels, a change in the insulator's conduction edge over the channel's valence edge was 0.68 eV off (root mean square), where 0.5 was allowed and predicting no change gives 0.70. A change of insulator was 0.69 eV off for electrons, against 0.64, and 0.87 for holes, against 0.92. Without silica, both were about twice as far off as predicting no change. Against internal photoemission, the conduction edges of insulators other than silica lay 0.5 eV too low on silicon, on average, and 0.5 eV too high on germanium. Barriers for holes were 0.7 eV too high on average, and Al₂O₃'s and HfO₂'s on silicon 0.9 to 2.3 eV too high. Nine of the alloy channels weren't compared, SiGe among them. The channel's gap, which the barrier for electrons subtracts, is unchecked, as are the density, the permittivity and the bonds.", "properties": {}}, "caveats": ["By our own rule, a cell is partly crystallised if its cations' strongest Bragg peak is over half a perfect crystal's. Glassy ones have 0.15 to 0.4 of it, and some lie between.", "The hybrid's gaps of these glasses can miss those of real films by about 2 eV either way. Silica's is 9.9 eV against a measured 8.9 (Afanas'ev and Stesmans, 2000)."], "quench_ps": 13.8, "partly_crystallised": false, "density_g_cm3": 4.832, "optical_permittivity_zz": 4.782, "gap_ev": {"r2scan": 3.63, "hse06": 4.863, "dielectric_dependent_pbe0": 5.233, "dielectric_dependent_pbe0_with_vibrations": 4.916}, "cations": {"Ti": {"anions_around": 5.8, "median_bond_angstrom": 1.964}, "Zr": {"anions_around": 6.609, "median_bond_angstrom": 2.156}}, "largest_force_left_ev_angstrom": 0.038, "structure_from_learned_potential": {"lattice_angstrom": [[10.764, 0.0, 0.0], [0.0, 10.764, 0.0], [0.0, 0.0, 10.764]], "sites_fractional": [["O", 0.2498, 0.3684, 0.7957], ["Zr", 0.1448, 0.9108, 0.394], ["O", 0.8547, 0.7239, 0.5002], ["O", 0.5866, 0.926, 0.527], ["Zr", 0.2333, 0.4966, 0.2004], ["Zr", 0.7617, 0.8473, 0.9754], ["O", 0.2191, 0.9608, 0.5766], ["Zr", 0.9387, 0.0183, 0.8069], ["O", 0.8991, 0.3432, 0.2399], ["O", 0.7651, 0.434, 0.6923], ["Ti", 0.8141, 0.577, 0.5857], ["O", 0.3544, 0.9853, 0.8033], ["O", 0.6075, 0.9935, 0.008], ["O", 0.4537, 0.2026, 0.9501], ["O", 0.6327, 0.7222, 0.9385], ["Ti", 0.4839, 0.7983, 0.4313], ["Zr", 0.8574, 0.1826, 0.1146], ["Zr", 0.5554, 0.5432, 0.2988], ["O", 0.5237, 0.3878, 0.4157], ["Zr", 0.4267, 0.021, 0.6154], ["O", 0.7716, 0.1158, 0.2526], ["O", 0.121, 0.5694, 0.8502], ["O", 0.2946, 0.1726, 0.6514], ["Ti", 0.2939, 0.874, 0.9225], ["O", 0.008, 0.3748, 0.7856], ["O", 0.8838, 0.675, 0.0339], ["O", 0.6989, 0.2553, 0.9979], ["O", 0.8158, 0.1887, 0.7857], ["O", 0.5062, 0.476, 0.9399], ["O", 0.5456, 0.9453, 0.2743], ["O", 0.8556, 0.0493, 0.9793], ["O", 0.7345, 0.6892, 0.6944], ["Ti", 0.8502, 0.3479, 0.8376], ["O", 0.2617, 0.5759, 0.6541], ["O", 0.1775, 0.6689, 0.2674], ["O", 0.1344, 0.7474, 0.5114], ["O", 0.3435, 0.1127, 0.1901], ["O", 0.735, 0.9495, 0.7872], ["O", 0.4007, 0.6414, 0.1965], ["Zr", 0.4183, 0.4795, 0.5667], ["Zr", 0.028, 0.637, 0.3943], ["Ti", 0.2996, 0.7783, 0.1887], ["Ti", 0.143, 0.1227, 0.5972], ["O", 0.4551, 0.1223, 0.4497], ["O", 0.9366, 0.3342, 0.9974], ["O", 0.2697, 0.4727, 0.017], ["Zr", 0.3382, 0.5409, 0.8523], ["O", 0.7111, 0.5087, 0.4717], ["Zr", 0.0459, 0.2792, 0.3424], ["Zr", 0.284, 0.1702, 0.8542], ["O", 0.8749, 0.6105, 0.2765], ["O", 0.5477, 0.1933, 0.2179], ["O", 0.9281, 0.9632, 0.6303], ["O", 0.0947, 0.1189, 0.7635], ["O", 0.0936, 0.4666, 0.3478], ["O", 0.9938, 0.8237, 0.3307], ["O", 0.2763, 0.3801, 0.5093], ["Zr", 0.6489, 0.1115, 0.8663], ["Ti", 0.4957, 0.0226, 0.1392], ["O", 0.2023, 0.0258, 0.9751], ["O", 0.1971, 0.7621, 0.0426], ["O", 0.1109, 0.0958, 0.4168], ["Ti", 0.1074, 0.3996, 0.9475], ["O", 0.145, 0.8367, 0.8133], ["O", 0.6654, 0.4699, 0.1648], ["O", 0.7787, 0.8745, 0.1515], ["O", 0.5308, 0.3456, 0.6459], ["Ti", 0.6631, 0.3511, 0.5528], ["Zr", 0.7709, 0.8717, 0.6041], ["O", 0.0564, 0.276, 0.5452], ["O", 0.3373, 0.8458, 0.3556], ["O", 0.179, 0.9388, 0.2093], ["O", 0.4216, 0.4099, 0.2085], ["O", 0.0308, 0.1474, 0.1876], ["Zr", 0.5398, 0.338, 0.0618], ["O", 0.0612, 0.5085, 0.088], ["Zr", 0.6505, 0.0757, 0.3839], ["O", 0.9272, 0.84, 0.8773], ["Zr", 0.1306, 0.4263, 0.6388], ["O", 0.7183, 0.2059, 0.5009], ["O", 0.4443, 0.6253, 0.4481], ["O", 0.9864, 0.5348, 0.5684], ["O", 0.4079, 0.8204, 0.5944], ["O", 0.4869, 0.5648, 0.7253], ["Zr", 0.2402, 0.7728, 0.6636], ["Zr", 0.3936, 0.251, 0.3257], ["Zr", 0.0478, 0.7083, 0.9477], ["Zr", 0.8054, 0.7947, 0.3057], ["O", 0.623, 0.7214, 0.3401], ["Ti", 0.1833, 0.0913, 0.1312], ["O", 0.5473, 0.108, 0.7172], ["O", 0.2156, 0.2985, 0.2587], ["O", 0.348, 0.7292, 0.843], ["O", 0.1757, 0.2491, 0.9939], ["O", 0.3919, 0.8885, 0.0752], ["Zr", 0.6418, 0.5788, 0.8337], ["O", 0.7824, 0.9409, 0.4239], ["Zr", 0.8614, 0.499, 0.1165], ["O", 0.7768, 0.4842, 0.9273]]}, "structure_after_r2scan": {"lattice_angstrom": [[10.786, 0.081, -0.23], [0.081, 10.762, 0.021], [-0.23, 0.021, 10.76]], "sites_fractional": [["O", 0.2534, 0.3652, 0.7974], ["Zr", 0.1418, 0.9106, 0.3891], ["O", 0.8529, 0.7239, 0.4993], ["O", 0.5843, 0.9233, 0.5277], ["Zr", 0.2334, 0.5013, 0.2021], ["Zr", 0.7672, 0.8468, 0.9722], ["O", 0.2197, 0.9592, 0.5736], ["Zr", 0.9391, 0.0235, 0.8091], ["O", 0.8995, 0.3456, 0.2356], ["O", 0.7707, 0.4367, 0.6888], ["Ti", 0.8171, 0.5766, 0.5811], ["O", 0.3513, 0.982, 0.8046], ["O", 0.6067, 0.9913, 0.0047], ["O", 0.452, 0.1999, 0.9547], ["O", 0.6339, 0.7269, 0.9291], ["Ti", 0.4827, 0.7901, 0.4424], ["Zr", 0.8549, 0.1825, 0.1168], ["Zr", 0.5588, 0.5403, 0.3056], ["O", 0.5227, 0.3841, 0.4229], ["Zr", 0.4248, 0.0189, 0.613], ["O", 0.7792, 0.1197, 0.2598], ["O", 0.1207, 0.5651, 0.848], ["O", 0.2909, 0.1703, 0.6506], ["Ti", 0.2921, 0.8721, 0.9206], ["O", 0.0103, 0.3728, 0.7851], ["O", 0.8835, 0.6724, 0.0214], ["O", 0.6952, 0.2531, 0.0067], ["O", 0.8131, 0.192, 0.7886], ["O", 0.5082, 0.4777, 0.9405], ["O", 0.5569, 0.9505, 0.2639], ["O", 0.8497, 0.0506, 0.9802], ["O", 0.7399, 0.6878, 0.6932], ["Ti", 0.8537, 0.3493, 0.8357], ["O", 0.2596, 0.574, 0.6576], ["O", 0.176, 0.6748, 0.2669], ["O", 0.1385, 0.7466, 0.5062], ["O", 0.3423, 0.1139, 0.1857], ["O", 0.7365, 0.9516, 0.7866], ["O", 0.3992, 0.6421, 0.202], ["Zr", 0.4166, 0.4739, 0.5711], ["Zr", 0.0272, 0.6396, 0.3914], ["Ti", 0.2997, 0.7802, 0.1898], ["Ti", 0.1391, 0.1208, 0.595], ["O", 0.4535, 0.1212, 0.4489], ["O", 0.9391, 0.3327, 0.9959], ["O", 0.271, 0.4718, 0.0197], ["Zr", 0.3385, 0.5386, 0.8556], ["O", 0.7113, 0.5061, 0.4657], ["Zr", 0.0504, 0.2823, 0.3397], ["Zr", 0.2841, 0.1677, 0.8534], ["O", 0.8713, 0.6171, 0.2695], ["O", 0.5486, 0.1943, 0.2197], ["O", 0.9264, 0.9603, 0.637], ["O", 0.0925, 0.1208, 0.759], ["O", 0.0925, 0.4712, 0.3433], ["O", 0.9869, 0.828, 0.3314], ["O", 0.2722, 0.3809, 0.5141], ["Zr", 0.6497, 0.1122, 0.8703], ["Ti", 0.496, 0.0247, 0.1306], ["O", 0.195, 0.0227, 0.9689], ["O", 0.1984, 0.76, 0.0416], ["O", 0.1049, 0.0953, 0.4143], ["Ti", 0.1086, 0.3994, 0.9485], ["O", 0.1451, 0.8308, 0.8082], ["O", 0.6645, 0.4716, 0.1683], ["O", 0.7809, 0.8718, 0.1489], ["O", 0.5396, 0.3462, 0.654], ["Ti", 0.6642, 0.3504, 0.5548], ["Zr", 0.769, 0.8707, 0.6082], ["O", 0.0564, 0.2777, 0.5408], ["O", 0.3429, 0.8474, 0.3582], ["O", 0.1783, 0.9391, 0.2077], ["O", 0.4247, 0.4116, 0.2106], ["O", 0.0359, 0.1528, 0.1828], ["Zr", 0.5392, 0.3417, 0.065], ["O", 0.0622, 0.5093, 0.0853], ["Zr", 0.6514, 0.0787, 0.3808], ["O", 0.9349, 0.8487, 0.8846], ["Zr", 0.1316, 0.4251, 0.6412], ["O", 0.7156, 0.2023, 0.5089], ["O", 0.4457, 0.619, 0.4539], ["O", 0.9874, 0.5355, 0.5646], ["O", 0.4105, 0.8172, 0.6023], ["O", 0.483, 0.5666, 0.7259], ["Zr", 0.2421, 0.7711, 0.6631], ["Zr", 0.3963, 0.2498, 0.3216], ["Zr", 0.0491, 0.7052, 0.9442], ["Zr", 0.7957, 0.7986, 0.3084], ["O", 0.6188, 0.7212, 0.3461], ["Ti", 0.1826, 0.0909, 0.1242], ["O", 0.54, 0.1051, 0.7226], ["O", 0.2193, 0.3053, 0.2611], ["O", 0.3488, 0.726, 0.8477], ["O", 0.179, 0.2471, 0.9924], ["O", 0.3896, 0.8889, 0.0773], ["Zr", 0.6415, 0.5819, 0.8291], ["O", 0.7797, 0.9426, 0.4285], ["Zr", 0.859, 0.5011, 0.1143], ["O", 0.7713, 0.4782, 0.9271]]}, "run_times": ["r²SCAN and HSE06 on the channel's crystal in our DFT code (8 atoms): 26 s on 16 vCPUs (Intel Xeon).", "melt, quench and vibrations of the glass with PET-MAD, 6 runs (99 atoms): 1,515 to 1,631 s each on 4 vCPUs (AMD EPYC).", "r²SCAN relaxation of the glass in our DFT code, 6 runs (99 atoms): 95 to 451 s each on 16 vCPUs (AMD EPYC, Intel Xeon).", "levels of the glass in our DFT code, once with HSE06 and twice with dielectric-dependent PBE0, 6 runs (99 atoms): 178 to 382 s each on 16 vCPUs (AMD EPYC, Intel Xeon).", "melt and quench of the insulator on the channel with PET-MAD, 10 runs (215 atoms): 474 to 1,211 s each on 16 vCPUs (AMD EPYC, Intel Xeon).", "r²SCAN relaxation of the stack in our DFT code, 10 runs (215 atoms): 147 to 498 s each on 16 vCPUs (AMD EPYC, Intel Xeon)."]}